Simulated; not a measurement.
{"formula": "RbLiPaS3", "space_group": "Cmcm", "property": "electric field gradients and quadrupole couplings", "method": {"name": "r²SCAN+rVV10", "program": "dft", "known_error": "In our tests on 74 crystals, none a known magnet or with a U, 83 quadrupole couplings lay typically 10% from the measured ones, but small ones can be far off, and in four salts with nearly degenerate d orbitals Fe's Mössbauer splittings were mostly 1.6 to 3 times too large."}, "notes": ["The gradients are for atoms at rest. Vzz is the tensor's principal value of largest size. A coupling is the size of eQVzz/h, for the isotope's tabulated quadrupole moment Q (Stone, IAEA, INDC(NDS)-0833, 2021). A site's number counts its element's sites in the structure's order.", "Spin–orbit coupling is left out, which can move the gradients at and beside Pa. In our tests it moved some heavy elements' by next to nothing, and Bi's in Bi₂Se₃ by over half.", "The gradients are those of the magnetic state, whose order, uneven filling of the orbitals or slight distortion can give a site a gradient or an asymmetry that the structure's symmetry forbids. Where it makes a site's atoms differ, the largest is given. An NQR line leaves out the hyperfine field of that order, which would split it.", "The remaining notes are on the crystal's structure and ground state.", "Few compounds of Pa have been made, so a missing competing phase is likelier than usual.", "A partly filled 5f shell has several states in r²SCAN, and a calculation can end in one that is up to 0.1 eV per atom above the lowest, with another gap and another ranking of the magnetic orders.", "r²SCAN puts the filled 5f levels of protactinium too high and the empty ones too low, so the real gap may be much wider than r²SCAN's.", "With spin–orbit coupling a gap in r²SCAN+rVV10 is usually too narrow, so it needn't be nearer the real one than the gap without.", "r²SCAN+rVV10 can choose the wrong magnetic order, or give one to a crystal that really has none."], "caution": "Some of these results are doubtful; see the notes after them.", "values": {"sites": {"Rb": {"Vzz_1e21_V_per_m2": 2.02, "asymmetry": 0.08, "isotope": "87Rb", "quadrupole_coupling_size_MHz": 6.53, "highest_NQR_line_MHz": 3.27}, "Li": {"Vzz_1e21_V_per_m2": -0.053, "asymmetry": 0.94, "Vzz_axis": "along c", "isotope": "7Li", "quadrupole_coupling_size_MHz": 0.051, "highest_NQR_line_MHz": 0.029}, "Pa": {"Vzz_1e21_V_per_m2": null}, "S1": {"Vzz_1e21_V_per_m2": -0.55, "asymmetry": 0.13, "isotope": "33S", "quadrupole_coupling_size_MHz": 0.922, "highest_NQR_line_MHz": 0.462}, "S2": {"Vzz_1e21_V_per_m2": 1.3, "asymmetry": 0.07, "isotope": "33S", "quadrupole_coupling_size_MHz": 2.17, "highest_NQR_line_MHz": 1.09}}}, "structure": {"cell": {"a": 4.128, "b": 14.064, "c": 10.629}, "sites": [["Rb", "4c", 0, 0.2607, 0.25], ["Li", "4c", 0, 0.5392, 0.25], ["Pa", "4a", 0, 0, 0], ["S", "4c", 0, 0.9486, 0.25], ["S", "8f", 0, 0.3778, 0.5534]], "relaxed_in": "r²SCAN+rVV10", "starting_structure": "a calculated one from the Open Quantum Materials Database"}, "ground_state": {"method": "r²SCAN+rVV10", "program": "dft", "energy_above_hull_meV_per_atom": 0, "magnetic_order": "antiferromagnetic"}, "notes_on_the_results": {"notes": ["In 10²¹ V/m², Vzz comes out as −16.6 (asymmetry 0.85) at Pa. That isn't given as a value, since the f shell may be partly filled, and this calculation can't be relied on for which of its orbitals are filled.", "Where the asymmetry is near 1, Vzz's sign and axis say little.", "The remaining notes are on the crystal's structure and ground state.", "The ground state's moments on protactinium are the spins alone, without the orbital moments that spin–orbit coupling brings. The real moments on protactinium, and their order, may be quite different, or they may vanish."]}, "run_times": {"this_property": ["r²SCAN+rVV10 single point with electric field gradients (24 atoms, 72 k-points, spin-polarised): 57 s on 16 vCPUs (AMD EPYC)."]}}